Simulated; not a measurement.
{"material": "W(110) on AlN(10−10) (wurtzite structure)", "family": "metal films on covalent crystals", "design": {"metal": "W(110)", "substrate": "AlN(10-10)"}, "interface": "W(110) on AlN(10−10) (wurtzite structure)", "metal_structure": "bcc", "model": "A clean film on a clean face, at 0 K. It is strained to a common cell with at least six of its atoms to a layer, and never to a smaller one or a multiple of that, even where the two lattices match, so it usually meets the face at many different sites. The work of adhesion is the work to part them, or twice the metal's surface energy if that is less. The contact angle follows from it by the Young–Dupré equation.", "method": "r²SCAN+rVV10 with PAW at 450 eV, in the DFT code. The learned potential PET-MAD searched for the face's reconstruction and the film's placing, and DFT relaxed the lowest that it found, with the ceramic's lower half held and the film's outer layers rigid. There is no dipole correction. Each material's crystal and surface energy, and an insulator's band edges, were calculated once beforehand, and aren't among this design's timed runs.", "check_against_measurements": {"summary": "This method failed its check. The work of adhesion was compared with published wetting, mostly read at second hand. Nearly all is of liquid drops, whose works were divided by 0.78, the median ratio of the liquids' measured tensions to the calculated surface energies. On 27 pairs, changes were 0.65 J/m² off, where 0.45 was allowed and predicting none gives 0.61, and the values were 0.7 J/m² too high on average, perhaps because the measured faces were oxidised. Changes of metal on one crystal were 0.44 off, against 0.70, and changes of crystal 0.92, against 0.36. The angle was not scored, and the height and the barrier are unchecked. Only six of the listed crystals were compared, and no film of Sb, Bi or a compound.", "properties": {}}, "work_of_adhesion_J_per_m2": 3.16, "work_to_part_J_per_m2": 3.16, "work_to_part_before_sides_relax_J_per_m2": 4.1, "work_to_part_by_PET_MAD_J_per_m2": 2.62, "given_back_as_sides_relax_J_per_m2": {"film": 0.34, "ceramic": 0.6}, "contact_angle_degrees": 101, "metal_surface_energy_J_per_m2": 3.91, "ceramic_surface_energy_mean_of_both_faces_J_per_m2": 2.61, "first_layer_above_highest_ceramic_atom_angstrom": 2.08, "first_layer_to_nearest_ceramic_atom": {"W–Al": {"least_angstrom": 2.64, "mean_angstrom": 2.83, "film_atoms": 9, "film_atoms_near_the_least": 8, "near_means_within_angstrom": 0.35}, "W–N": {"least_angstrom": 2.07, "mean_angstrom": 2.69, "film_atoms": 9, "film_atoms_near_the_least": 4, "near_means_within_angstrom": 0.35}}, "in_the_top_angstrom_of_a_cell_of_the_bare_face": "2 N and 2 Al", "area_angstrom2": 61.7, "film_principal_strains": [0.0277, -0.0557], "angle_as_laid_between_film_shortest_in_plane_bond_and_face_shortest_repeat_degrees": 11.3, "k_mesh": [5, 2, 1], "electron_barrier_with_HSE06_edges_eV": 2.71, "ceramic_HSE06_gap_on_its_mesh_eV": 5.63, "barrier_range_over_the_middle_atoms_eV": 0.47, "barrier_definition": "The bulk's HSE06 conduction edge, lined up on the electrostatic potential at the slab's middle atoms, less the slab's r²SCAN+rVV10 Fermi level. The range is the span of those atoms' line-ups. That span is between single sites of a thin, relaxed slab, and isn't the mean's error. In 173 test designs the innermost atoms alone moved the mean by at most about 0.25 eV.", "bulk_HSE06_and_r2SCAN_edges_seconds_on_16_CPUs": 20, "structure_relaxed_by_PET_MAD": {"cell_angstrom": [[0.0, 4.973, 0.0], [-12.412, 0.0, 0.0], [0.0, 0.0, 28.923]], "elements": ["Al", "Al", "Al", "Al", "N", "N", "N", "N", "Al", "Al", "Al", "Al", "N", "N", "N", "N", "Al", "Al", "Al", "Al", "N", "N", "N", "N", "Al", "Al", "Al", "Al", "N", "N", "N", "N", "Al", "Al", "Al", "Al", "N", "N", "N", "N", "Al", "Al", "Al", "Al", "N", "N", "N", "N", "Al", "Al", "Al", "Al", "N", "N", "N", "N", "Al", "Al", "Al", "Al", "N", "N", "N", "N", "W", "W", "W", "W", "W", "W", "W", "W", "W", "W", "W", "W", "W", "W", "W", "W", "W", "W", "W", "W", "W", "W", "W", "W", "W", "W", "W", "W", "W", "W", "W", "W", "W", "W", "W", "W"], "positions_angstrom": [[-9.308, 0.126, 5.695], [-6.206, 0.126, 5.695], [-3.103, 0.126, 5.695], [-12.412, 0.126, 5.695], [-9.309, 1.876, 5.5], [-6.206, 1.876, 5.5], [-3.103, 1.876, 5.5], [0.0, 1.876, 5.5], [-7.757, 2.459, 6.265], [-4.654, 2.459, 6.265], [-1.551, 2.459, 6.265], [-10.86, 2.459, 6.265], [-7.757, 4.358, 6.333], [-4.654, 4.358, 6.333], [-1.551, 4.358, 6.333], [-10.86, 4.358, 6.333], [-7.757, 0.015, 8.169], [-4.654, 0.015, 8.169], [-1.551, 0.015, 8.169], [-10.86, 0.015, 8.169], [-7.757, 1.901, 8.143], [-4.654, 1.901, 8.143], [-1.552, 1.901, 8.143], [-10.86, 1.901, 8.143], [-9.309, 2.483, 9.022], [-6.206, 2.483, 9.022], [-3.103, 2.483, 9.022], [0.0, 2.483, 9.022], [-9.309, 4.38, 9.022], [-6.206, 4.38, 9.022], [-3.103, 4.38, 9.022], [0.0, 4.38, 9.022], [-9.295, 4.986, 10.822], [-6.198, 4.972, 10.838], [-3.114, 4.967, 10.834], [-0.01, 4.981, 10.812], [-9.303, 1.908, 10.823], [-6.205, 1.896, 10.828], [-3.11, 1.892, 10.829], [-0.006, 1.902, 10.82], [-7.754, 2.5, 11.696], [-4.659, 2.474, 11.712], [-1.556, 2.488, 11.69], [-10.864, 2.514, 11.666], [-7.744, 4.396, 11.764], [-4.659, 4.373, 11.782], [-1.558, 4.381, 11.73], [-10.859, 4.403, 11.698], [-7.74, 4.978, 13.572], [-4.649, 4.928, 13.6], [-1.564, 4.962, 13.526], [-10.871, 5.017, 13.469], [-7.781, 1.907, 13.498], [-4.672, 1.852, 13.516], [-1.552, 1.871, 13.494], [-10.876, 1.925, 13.463], [-9.353, 2.518, 14.368], [-6.242, 2.408, 14.418], [-3.105, 2.445, 14.384], [-12.414, 2.474, 14.363], [-9.341, 4.435, 14.372], [-6.194, 4.349, 14.593], [-3.071, 4.336, 14.466], [0.015, 4.369, 14.345], [-2.65, 3.925, 16.594], [-1.266, 1.699, 16.754], [0.106, 4.414, 16.38], [-5.396, 3.323, 16.75], [-4.016, 1.154, 16.758], [-8.161, 2.624, 16.849], [-6.764, 5.449, 16.646], [-10.906, 2.105, 16.764], [-9.475, 4.848, 16.382], [-1.925, 5.217, 18.915], [-0.57, 3.017, 18.902], [0.822, 0.777, 18.906], [-4.694, 4.675, 18.93], [-3.326, 2.464, 18.924], [-7.47, 4.121, 18.93], [-6.074, 1.907, 18.945], [-10.241, 3.562, 18.898], [-8.84, 1.332, 18.94], [-2.635, 3.835, 21.188], [-1.256, 1.625, 21.188], [0.123, 4.388, 21.188], [-5.393, 3.283, 21.188], [-4.014, 1.073, 21.188], [-8.151, 2.73, 21.188], [-6.772, 5.493, 21.188], [-10.909, 2.178, 21.188], [-9.53, 4.94, 21.188], [-1.945, 5.216, 23.423], [-0.566, 3.006, 23.423], [0.813, 0.796, 23.423], [-4.703, 4.664, 23.423], [-3.324, 2.454, 23.423], [-7.462, 4.112, 23.423], [-6.082, 1.901, 23.423], [-10.22, 3.559, 23.423], [-8.841, 1.349, 23.423]]}, "structure_relaxed_by_DFT": {"cell_angstrom": [[0.0, 4.973, 0.0], [-12.412, 0.0, 0.0], [0.0, 0.0, 28.923]], "elements": ["Al", "Al", "Al", "Al", "N", "N", "N", "N", "Al", "Al", "Al", "Al", "N", "N", "N", "N", "Al", "Al", "Al", "Al", "N", "N", "N", "N", "Al", "Al", "Al", "Al", "N", "N", "N", "N", "Al", "Al", "Al", "Al", "N", "N", "N", "N", "Al", "Al", "Al", "Al", "N", "N", "N", "N", "Al", "Al", "Al", "Al", "N", "N", "N", "N", "Al", "Al", "Al", "Al", "N", "N", "N", "N", "W", "W", "W", "W", "W", "W", "W", "W", "W", "W", "W", "W", "W", "W", "W", "W", "W", "W", "W", "W", "W", "W", "W", "W", "W", "W", "W", "W", "W", "W", "W", "W", "W", "W", "W", "W"], "positions_angstrom": [[-9.308, 0.126, 5.695], [-6.206, 0.126, 5.695], [-3.103, 0.126, 5.695], [-12.412, 0.126, 5.695], [-9.309, 1.876, 5.5], [-6.206, 1.876, 5.5], [-3.103, 1.876, 5.5], [0.0, 1.876, 5.5], [-7.757, 2.459, 6.265], [-4.654, 2.459, 6.265], [-1.551, 2.459, 6.265], [-10.86, 2.459, 6.265], [-7.757, 4.358, 6.333], [-4.654, 4.358, 6.333], [-1.551, 4.358, 6.333], [-10.86, 4.358, 6.333], [-7.757, 0.015, 8.169], [-4.654, 0.015, 8.169], [-1.551, 0.015, 8.169], [-10.86, 0.015, 8.169], [-7.757, 1.901, 8.143], [-4.654, 1.901, 8.143], [-1.552, 1.901, 8.143], [-10.86, 1.901, 8.143], [-9.309, 2.483, 9.022], [-6.206, 2.483, 9.022], [-3.103, 2.483, 9.022], [0.0, 2.483, 9.022], [-9.309, 4.38, 9.022], [-6.206, 4.38, 9.022], [-3.103, 4.38, 9.022], [0.0, 4.38, 9.022], [-9.297, 4.984, 10.827], [-6.198, 4.97, 10.838], [-3.112, 4.965, 10.838], [-0.009, 4.979, 10.82], [-9.307, 1.906, 10.816], [-6.205, 1.893, 10.82], [-3.111, 1.89, 10.824], [-0.008, 1.901, 10.816], [-7.756, 2.492, 11.695], [-4.66, 2.468, 11.716], [-1.559, 2.483, 11.7], [-10.866, 2.508, 11.675], [-7.746, 4.389, 11.747], [-4.658, 4.366, 11.762], [-1.556, 4.377, 11.724], [-10.859, 4.398, 11.696], [-7.74, 4.969, 13.568], [-4.65, 4.927, 13.594], [-1.56, 4.959, 13.536], [-10.869, 5.008, 13.483], [-7.781, 1.894, 13.47], [-4.681, 1.847, 13.501], [-1.563, 1.863, 13.483], [-10.88, 1.912, 13.451], [-9.354, 2.504, 14.369], [-6.254, 2.406, 14.422], [-3.116, 2.44, 14.396], [-12.422, 2.478, 14.364], [-9.334, 4.425, 14.365], [-6.194, 4.357, 14.562], [-3.077, 4.331, 14.44], [0.017, 4.369, 14.343], [-2.627, 3.918, 16.593], [-1.26, 1.679, 16.739], [0.12, 4.402, 16.411], [-5.366, 3.328, 16.733], [-4.02, 1.129, 16.741], [-8.158, 2.631, 16.819], [-6.774, 5.45, 16.628], [-10.913, 2.106, 16.751], [-9.489, 4.854, 16.408], [-1.924, 5.211, 18.895], [-0.567, 3.012, 18.881], [0.83, 0.779, 18.884], [-4.696, 4.671, 18.914], [-3.322, 2.464, 18.904], [-7.462, 4.124, 18.905], [-6.073, 1.905, 18.918], [-10.234, 3.563, 18.878], [-8.831, 1.335, 18.909], [-2.628, 3.837, 21.162], [-1.249, 1.627, 21.162], [0.13, 4.389, 21.162], [-5.386, 3.284, 21.162], [-4.007, 1.074, 21.162], [-8.145, 2.732, 21.162], [-6.766, 5.494, 21.162], [-10.903, 2.179, 21.162], [-9.524, 4.942, 21.162], [-1.939, 5.218, 23.397], [-0.56, 3.008, 23.397], [0.82, 0.798, 23.397], [-4.697, 4.666, 23.397], [-3.318, 2.456, 23.397], [-7.455, 4.113, 23.397], [-6.076, 1.903, 23.397], [-10.213, 3.561, 23.397], [-8.834, 1.351, 23.397]]}, "notes_on_the_results": {"warnings": ["The ceramic's top, from which the height is taken, is at its highest N, and 0.21 Å above the bare face's. Of the atoms in its outer 1 Å, 1 of 8 N has risen by 0.21 Å, 4 of 8 Al have risen by 0.21 to 0.26 Å and 1 of 8 Al has sunk by 0.11 Å. The rest have kept their heights within 0.1 Å."]}, "run_times": ["search of a film's placings with PET-MAD (100 atoms): 67 s on 16 vCPUs (AMD EPYC).", "r²SCAN+rVV10 relaxation of a slab, 5 runs (36 to 100 atoms): 37 to 217 s each on 16 vCPUs (AMD EPYC, Intel Xeon).", "r²SCAN+rVV10 levels of a slab (100 atoms): 33 s on 16 vCPUs (AMD EPYC)."]}